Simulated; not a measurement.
{"formula": "Ag2MgSiS4", "space_group": "I-4", "property": "point defect", "of": {"defect": "Ag on Mg's site"}, "method": {"name": "HSE06 supercell at one k-point, with the atoms held where r²SCAN left them after a search in PBEsol, and corrected for its size", "program": "VASP 6.6.1, with our DFT code for the band gap and the permittivities, and pydefect 0.10.1 for the correction"}, "notes": ["Charges from +3 to −3 were calculated, in a supercell of 48 atoms whose images lie 10.5 Å apart. There, at one mean-value k-point, away from Γ, VASP relaxed 22 defect structures with PBEsol, and then, with r²SCAN, the best at each charge that the defect held. A relaxation stops, often at its first step in the second functional, once it is predicted to gain under 4 meV more in the first or 8 meV in the second, and that gain is counted. One that runs out of steps may have up to 50 meV left. The size correction (after Kumagai and Oba) uses a static permittivity of 7.3 to 7.9 by axis.", "VASP then ran HSE06 on four of the defect's structures and on the perfect cell, with the atoms held. Those are the states that were stable in r²SCAN or might become so, with any other spin that lay lowest in PBEsol but that neither of the two could hold, and the hybrid hasn't tested any other charge. The valence-band top is the perfect cell's highest level, moved by r²SCAN's step from its k-point to the true top, and the gap of 2.9 eV is HSE06's by our DFT code.", "Where Ag has a partly filled d or f shell, its levels are less sure, since its structures and spins come from semilocal functionals, and a hybrid too can misplace such a shell.", "Each charge's spin was chosen at a k-point that splits degenerate levels, and in PBEsol unless another came close there, so a higher one may be the true one. Only the nearest neighbours are listed, so longer bonds may be left out.", "The remaining notes are on the crystal's structure and ground state.", "r²SCAN puts Cu's and Ag's filled d levels too high, so such a compound's gap is typically 0.6 to 1.1 eV too narrow, and can close."], "caution": "Some of these results are doubtful; see the notes after them.", "structure": {"cell": {"a": 5.714, "c": 10.617}, "sites": [["Ag", "2a", 0, 0, 0], ["Ag", "2c", 0, 0.5, 0.25], ["Mg", "2b", 0, 0, 0.5], ["Si", "2d", 0, 0.5, 0.75], ["S", "8g", 0.2088, 0.276, 0.6348]], "relaxed_in": "r²SCAN", "starting_structure": "a calculated one from the Alexandria database"}, "values": {"host_band_gap_eV": 2.93, "stable_charges": [0, -1], "further_charges_may_be_stable": true, "transition_levels": [{"charges": "0/-1", "above_valence_band_eV": null, "below_conduction_band_eV": null}]}, "ground_state": {"method": "r²SCAN", "program": "our DFT code", "energy_above_hull_meV_per_atom": 6, "magnetic_order": "none"}, "notes_on_the_results": {"notes": ["A carrier is widely spread in the hybrid. In so small a cell its exchange with itself and the size correction then make its level too deep, so that isn't settled. In our tests such acceptors came out 0.15 to 0.35 eV deeper than measured.", "A charge of +1 isn't counted, since its last carriers are probably the band's own, which only so small a cell holds near the defect.", "As the Fermi level rises through the gap, the defect's charge seems to go from +1 to 0, then −1. (+1/0) isn't settled, and came out 0.09 eV above the valence-band top and 2.84 eV below the conduction-band bottom. (0/−1) isn't settled, and came out 0.59 eV above the valence-band top and 2.34 eV below the conduction-band bottom.", "Counting from the valence-band top, the study from r²SCAN's energies, in the same gap, has (0/−1) at 0.42 eV. Not all of that study's levels are settled.", "At a charge of −1, it has 4 S at 2.53 Å, where Mg had 4 S at 2.44 Å. At a charge of 0, with one unpaired electron and 45% of the atoms' spin on one Ag and four S, it has 4 S at 2.50 to 2.54 Å, where Mg had 4 S at 2.44 Å. At a charge of +1, it has 4 S at 2.48 to 2.55 Å, where Mg had 4 S at 2.44 Å.", "At a charge of +1 a carrier has a wide orbital, which in so small a cell gains up to 0.13 eV too much by exchange with itself, so it may be bound that much less.", "HSE06 often makes so wide a gap too narrow, by a few tenths of an eV or, in the widest, by over 2 eV, so levels may lie further from one edge or both than is given, and one just inside the true gap may be missed."], "on_the_method": {"known_error": "This sort of defect wasn't checked systematically, but donors' levels deeper than 0.1 eV were 0.3 eV from measured ones on average, and anion vacancies' 0.5 eV."}}, "run_times": {"this_property": ["Our DFT code, r²SCAN single point (8 atoms, 4×4×4 k-mesh): 7 s on 4 vCPUs (Intel Xeon).", "Our DFT code, HSE06 single point with band energies (8 atoms, 4×4×4 k-mesh, bands at 1 k-point): 26 s on 16 vCPUs (Intel Xeon).", "Our DFT code, r²SCAN single point with band energies (8 atoms, 5×5×5 k-mesh, bands at 4 k-points): 6 s on 4 vCPUs (Intel Xeon).", "Our DFT code, r²SCAN DFPT Γ-point phonons, permittivity and Born charges with their ground state (8 atoms, 5×5×5 k-mesh, further k-points of its own for the field's response): 38 s on 16 vCPUs (Intel Xeon).", "pydefect, finite-size charge corrections, 34 runs: 2 to 3 s each on 4 vCPUs (AMD EPYC), summing to 94 s.", "Its runs, timed or not, include those on the perfect crystal, and the semilocal search for the defect's structures."]}}